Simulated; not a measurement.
{"material": "amorphous Sn₇Se₇₄S₁₉", "family": "selector and phase-change alloys", "design": {"base": "Se", "second": "Sn", "second_percent": 7, "third": "S", "third_percent": 19, "fourth": null, "fourth_percent": 0}, "nominal_atomic_percent": {"S": 19.0, "Se": 74.0, "Sn": 7.0}, "method": "One cell of this glass, which learned potentials quenched from the melt and DFT then relaxed. One cell's values scatter about the glass's. The melts were cooled under a load, which was chosen to bring six trial glasses near their measured densities. So fast a quench leaves more disorder than a real glass has, and the composition may really crystallise or unmix. VASP then calculated the cells in r²SCAN+rVV10 at one k-point, without spin. A cell counts as relaxed if no force is over 0.15 eV/Å. A learned potential proposes how the ions follow a strain or a field, and directions in which it slides are pinned. That can leave one cell's modulus a fifth too high. The moduli are Voigt's averages, an upper bound. Neighbours are counted within 0.4 Å of the sum of their covalent radii but not across four-membered rings, and their means are over the atoms. The mean bond length averages each kind of bond's median. The formation energy is from the elements' crystals and molecules, whose runs had their own cutoff and k-meshes, with no correction. The electrons' responses are plain r²SCAN's. The spectrum is of independent electrons on a finer mesh, with the empty bands raised by HSE06's shift. Tauc's line is fitted where α is 100,000 to 400,000 per cm. The index is at 1550 nm, from that spectrum alone. The index leaves out the defects' absorption, below the Tauc gap or under 0.25 eV in r²SCAN. A nearly gapless cell's index can be a fifth from the others'.", "check_against_measurements": {"summary": "Against measurements on chalcogenide films and glasses, this method's mean error, and its root-mean-square error in a change, were: density 3% low and 4% (32 cases, and 1 with no value); Young's modulus 14% low and 20% (32 cases); index 7% high and 11% (18 cases); dielectric constant κ 4% high and 24% (8 cases, and 2 with no value); Tauc gap 22% low and 29% (27 cases). Over amorphous materials of all sorts, they were 1% high and 2% for 50 bond lengths, and 1% high and 13% for 53 coordination numbers. Between like materials the Tauc gap did no better than predicting no change. There were too few cases to judge dielectric constant κ. No formation energy or thermal conductivity was compared.", "properties": {"density": {"bar": "met", "least_change_taken_as_resolved": "10%"}, "Young's modulus": {"bar": "missed, with an error in a change of 20%, against a bar of 13% and 44% for predicting no change", "least_change_taken_as_resolved": "22%"}, "refractive index": {"bar": "missed, with an error in a change of 11%, against a bar of 3.5% and 22% for predicting no change", "least_change_taken_as_resolved": "13%"}, "mean bond length": {"bar": "missed, with an error in a change of 2.7% among films, against a bar of 2% and 22% for predicting no change", "least_change_taken_as_resolved": "4%"}, "mean coordination number": {"bar": "missed, with an error in a change of 13% (15% among films), against a bar of 10% and 69% for predicting no change", "least_change_taken_as_resolved": "17%"}}, "failed": {"Tauc gap, between like materials": "an error in a change of 29%, against a bar of 9% and 24% for predicting no change"}}, "atoms_in_the_cell": {"S": 19, "Se": 74, "Sn": 7}, "density_g_per_cm3": 3.917, "youngs_modulus_gpa": 10.579, "mean_coordination": 2.14, "mean_bond_length_angstrom": 2.365, "formation_energy_ev_per_atom": 0.03, "static_dielectric_constant": 8.195, "refractive_index": 2.563, "tauc_gap_ev": 1.444, "bulk_modulus_gpa": 9.738, "shear_modulus_gpa": 4.01, "electronic_dielectric_constant": 6.476, "hse06_gap_between_levels_at_gamma_ev": 1.857, "failures": [], "structure_from_the_learned_potential": {"cubic_cell_side_angstrom": 14.456, "positions_angstrom": {"S": [[1.622, 8.697, 4.032], [4.402, 2.663, 8.567], [10.018, 1.467, 10.04], [0.781, 7.926, 13.401], [7.962, 12.905, 10.798], [0.305, 13.18, 12.063], [7.813, 6.021, 11.028], [1.293, 0.514, 4.532], [9.578, 13.103, 11.958], [9.451, 1.546, 0.018], [6.486, 14.243, 11.394], [2.787, 5.59, 7.15], [9.221, 9.176, 9.443], [11.83, 9.308, 0.022], [10.676, 7.176, 11.979], [11.897, 9.42, 2.029], [5.023, 10.216, 4.588], [3.224, 1.092, 4.582], [6.589, 7.008, 7.898]], "Se": [[0.036, 1.909, 3.31], [11.02, 2.813, 11.496], [1.648, 10.925, 7.009], [1.798, 5.895, 10.728], [9.986, 10.585, 2.571], [9.795, 5.726, 7.846], [3.618, 1.658, 12.394], [5.575, 13.754, 8.231], [12.847, 12.812, 3.492], [9.316, 11.844, 13.841], [8.311, 7.878, 0.382], [5.345, 10.429, 8.181], [3.362, 4.034, 5.677], [9.749, 5.974, 0.584], [9.698, 10.784, 6.204], [11.425, 1.561, 13.417], [12.557, 6.109, 11.805], [12.313, 11.244, 13.47], [2.207, 4.688, 3.796], [6.901, 3.147, 1.818], [0.496, 3.954, 12.99], [10.466, 9.027, 7.568], [4.816, 8.227, 7.507], [10.762, 6.363, 4.073], [7.995, 2.287, 9.712], [10.686, 9.284, 11.063], [6.676, 9.918, 11.686], [1.655, 3.388, 0.41], [0.161, 7.544, 5.215], [13.88, 8.278, 9.46], [10.192, 1.585, 6.537], [12.098, 11.923, 8.272], [13.475, 13.801, 8.564], [6.641, 10.518, 1.359], [11.874, 3.835, 1.635], [3.064, 10.829, 13.503], [5.181, 4.763, 13.841], [4.709, 9.725, 2.51], [12.87, 9.113, 5.401], [4.496, 6.805, 12.924], [4.414, 0.3, 2.797], [8.788, 9.641, 4.307], [13.97, 3.609, 6.36], [10.23, 2.37, 4.335], [11.72, 4.981, 8.934], [6.148, 5.693, 9.648], [1.777, 7.782, 9.409], [4.253, 12.279, 5.003], [1.666, 2.197, 11.301], [6.917, 4.158, 5.852], [11.965, 14.404, 2.049], [14.233, 11.423, 2.225], [7.739, 13.625, 2.758], [4.74, 2.118, 1.418], [1.954, 12.354, 2.327], [2.161, 12.044, 8.999], [14.4, 11.012, 12.215], [3.804, 6.244, 2.891], [2.555, 6.885, 1.077], [3.921, 10.781, 9.995], [2.428, 12.824, 0.117], [6.129, 13.368, 5.919], [0.374, 2.397, 8.179], [13.484, 5.588, 7.529], [9.151, 5.391, 2.788], [6.346, 1.862, 5.628], [3.633, 0.523, 8.37], [13.185, 14.163, 10.867], [0.59, 1.383, 1.097], [6.117, 13.811, 13.519], [0.974, 8.552, 1.946], [13.777, 6.444, 13.9], [5.295, 3.27, 12.033], [12.751, 5.218, 3.163]], "Sn": [[9.647, 13.79, 1.075], [2.29, 3.951, 8.973], [13.762, 10.068, 7.627], [6.914, 7.574, 12.719], [5.592, 11.265, 13.584], [8.702, 3.448, 7.504], [7.885, 1.588, 3.6]]}}, "structure_relaxed_by_dft": {"cubic_cell_side_angstrom": 14.562, "positions_angstrom": {"S": [[1.854, 8.707, 3.999], [4.626, 2.666, 8.912], [10.267, 1.506, 10.22], [0.564, 7.67, 13.615], [8.094, 13.233, 11.034], [0.253, 13.266, 11.978], [7.509, 6.135, 11.133], [1.058, 0.398, 4.629], [9.535, 13.854, 12.268], [9.47, 1.761, 0.458], [6.363, 14.295, 11.502], [3.092, 5.711, 7.36], [9.335, 9.199, 9.201], [11.458, 9.765, 14.074], [10.556, 7.098, 11.646], [11.767, 9.512, 1.497], [5.109, 10.447, 4.543], [2.966, 1.092, 4.75], [6.604, 7.158, 7.971]], "Se": [[14.306, 1.891, 3.638], [10.897, 2.922, 11.838], [1.713, 10.923, 6.905], [1.802, 5.602, 10.94], [9.931, 10.609, 2.346], [10.217, 5.499, 8.528], [3.926, 1.849, 12.538], [5.514, 13.792, 8.344], [12.835, 12.362, 3.599], [9.416, 12.386, 14.026], [8.236, 7.89, 0.31], [5.449, 10.611, 8.178], [3.851, 4.226, 5.881], [9.684, 6.004, 0.104], [10.292, 10.563, 5.946], [11.362, 1.793, 13.813], [12.491, 6.217, 11.873], [12.213, 11.719, 13.37], [2.525, 4.545, 4.025], [6.429, 3.656, 2.491], [0.717, 3.377, 13.302], [10.629, 8.748, 7.38], [5.011, 8.468, 7.31], [11.139, 6.378, 3.451], [8.21, 2.044, 9.627], [10.725, 9.247, 10.857], [6.788, 10.176, 11.782], [1.478, 2.241, 0.606], [0.551, 7.431, 5.274], [14.173, 8.297, 9.603], [10.553, 1.691, 6.299], [12.319, 11.677, 8.221], [13.652, 13.625, 8.404], [6.608, 10.555, 1.262], [13.04, 4.758, 0.687], [2.971, 10.978, 13.545], [5.012, 5.1, 14.028], [4.672, 9.921, 2.504], [13.183, 8.799, 5.343], [4.321, 7.185, 13.174], [4.235, 0.52, 2.967], [9.065, 9.474, 4.127], [14.469, 3.607, 6.45], [10.18, 2.63, 4.184], [12.321, 4.73, 9.171], [5.816, 6.017, 9.735], [1.919, 7.708, 9.927], [4.268, 12.497, 5.017], [1.797, 2.044, 11.582], [7.154, 4.259, 6.247], [11.702, 14.318, 2.933], [14.267, 11.485, 1.998], [7.447, 14.025, 2.816], [4.724, 2.305, 1.536], [1.883, 12.418, 2.269], [2.116, 12.002, 8.943], [14.333, 11.151, 12.282], [3.847, 6.108, 2.79], [2.231, 6.471, 1.217], [3.895, 10.761, 9.929], [2.403, 12.997, 0.095], [6.096, 13.582, 6.026], [0.686, 2.343, 8.266], [13.91, 5.571, 7.649], [9.533, 5.158, 2.296], [6.5, 1.945, 6.001], [3.686, 0.629, 8.503], [13.295, 14.196, 10.646], [14.131, 1.075, 1.442], [6.029, 13.893, 13.643], [1.088, 8.52, 1.98], [13.203, 7.042, 14.177], [5.312, 3.694, 12.126], [13.215, 5.264, 2.91]], "Sn": [[9.582, 14.072, 1.419], [2.529, 4.002, 9.027], [14.041, 9.851, 7.54], [6.749, 7.81, 12.779], [5.503, 11.366, 13.647], [9.1, 3.373, 7.599], [7.736, 1.837, 3.761]]}}, "run_times": ["melt and quench on a learned NEP in LAMMPS, and an anneal on PET-MAD-S 1.6, 6 runs (100 atoms): 796 to 1,321 s each on 4 vCPUs (AMD EPYC, Intel Xeon).", "r²SCAN+rVV10 relaxation in VASP, 6 runs (100 atoms): 1,317 to 3,665 s each on 16 vCPUs (AMD EPYC, Intel Xeon).", "r²SCAN response to a field in VASP, 4 runs (100 atoms): 1,843 to 4,158 s each on 16 vCPUs (AMD EPYC, Intel Xeon).", "r²SCAN+rVV10 force constants in VASP, 4 runs (100 atoms): 521 to 1,025 s each on 16 vCPUs (AMD EPYC, Intel Xeon).", "r²SCAN+rVV10 elastic constants in VASP, 6 runs (100 atoms): 988 to 2,553 s each on 16 vCPUs (AMD EPYC, Intel Xeon).", "HSE06 levels in VASP, 4 runs (100 atoms): 239 to 290 s each on 16 vCPUs (AMD EPYC).", "r²SCAN optical spectrum in VASP, 4 runs (100 atoms): 475 to 911 s each on 16 vCPUs (AMD EPYC, Intel Xeon)."]}